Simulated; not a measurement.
{"material": "amorphous La₆₁Hf₃₉ oxide", "nominal_atomic_percent": {"Hf": 14.47, "La": 22.63, "O": 62.89}, "how_its_cells_were_made": "The learned potential PET-MAD-S 1.6 cooled 6 melts of about 97 atoms (starting temperature 4300 to 4500 K) at 94 to 300 K/ps, with its pressure corrected to DFT's, to 45% of their starting temperature, and then to 300 K in a few ps. VASP, in r²SCAN+rVV10 without spin, then relaxed each glass's atoms and volume at 0 K. Springs kept the hot anions from pairing. So fast a quench leaves more disorder than a real glass has, and the composition may really crystallise or unmix.", "cell": "Number 4 of 6. One cell's values scatter about the glass's.", "atoms_in_the_cell": {"Hf": 14, "La": 22, "O": 61}, "structure": {"method": "A learned potential's quench, last relaxed in r²SCAN+rVV10 by our DFT code.", "cubic_cell_side_angstrom": 11.391, "positions_angstrom": {"Hf": [[10.81, 1.68, 8.19], [8.24, 11.35, 6.98], [3.25, 7.56, 4.17], [7.75, 10.6, 0.25], [3.87, 6.17, 9.76], [8.66, 7.56, 6.95], [5.19, 10.48, 2.19], [2.28, 1.59, 2.34], [6.14, 9.68, 5.33], [2.57, 8.28, 7.14], [5.08, 2.12, 5.08], [2.4, 0.59, 7.81], [8.3, 3.45, 6.58], [5.76, 2.7, 1.24]], "La": [[10.95, 11.05, 1.6], [2.91, 10.91, 4.68], [2.04, 2.69, 10.47], [5.56, 6.24, 6.2], [10.77, 3.41, 1.37], [9.48, 6.89, 0.71], [2.76, 4.14, 6.84], [11.23, 9.96, 6.14], [5.49, 7.22, 1.51], [3.03, 4.77, 2.07], [11.21, 5.26, 9.4], [8.62, 8.6, 3.52], [8.03, 1.11, 3.47], [7.29, 5.56, 9.31], [8.48, 2.45, 10.53], [0.01, 2.26, 4.82], [10.75, 9.3, 9.62], [5.83, 9.12, 9.34], [7.58, 4.65, 3.16], [11.34, 6.08, 4.33], [5.67, 1.58, 8.68], [1.51, 8.01, 1.01]], "O": [[6.26, 9.16, 3.29], [3.63, 2.65, 1.11], [3.98, 1.54, 6.79], [7.06, 1.69, 6.26], [1.75, 8.77, 5.18], [5.04, 3.98, 5.75], [0.44, 11.28, 8.43], [6.36, 10.48, 7.22], [6.75, 11.24, 9.97], [10.88, 2.71, 9.92], [3.02, 6.51, 6.15], [11.38, 7.2, 10.72], [10.17, 1.6, 2.85], [3.66, 7.89, 8.84], [3.33, 6.45, 0.35], [6.1, 2.61, 3.41], [4.99, 5.2, 8.4], [6.88, 7.54, 8.03], [0.72, 9.84, 11.36], [2.3, 5.02, 9.09], [10.03, 0.69, 6.23], [4.44, 8.63, 5.61], [8.55, 8.91, 10.9], [9.26, 4.87, 10.82], [8.8, 3.23, 4.64], [6.4, 0.58, 1.51], [1.22, 3.32, 2.91], [1.15, 4.48, 0.32], [9.19, 9.52, 7.51], [8.91, 1.04, 8.55], [6.07, 2.74, 10.69], [7.66, 6.85, 2.21], [5.54, 4.66, 1.6], [5.8, 9.48, 0.53], [8.63, 10.46, 2.15], [3.5, 1.08, 9.44], [7.9, 3.01, 1.48], [3.31, 2.04, 4.14], [9.95, 5.26, 2.65], [0.73, 8.41, 7.78], [7.89, 5.42, 6.41], [9.33, 0.38, 11.31], [8.09, 10.55, 5.05], [1.85, 6.59, 3.1], [10.03, 7.78, 5.42], [5.32, 11.36, 4.37], [1.08, 0.27, 3.37], [7.47, 3.4, 8.47], [4.67, 6.28, 3.73], [0.9, 4.41, 5.57], [3.48, 0.0, 2.19], [0.98, 1.51, 0.79], [3.07, 10.19, 7.26], [10.78, 8.21, 2.23], [9.49, 6.6, 8.47], [10.17, 3.34, 7.18], [5.73, 6.86, 10.51], [7.22, 7.93, 5.45], [1.41, 2.43, 8.02], [3.65, 8.78, 2.63], [1.35, 0.56, 5.99]]}}, "density": {"method": "The volume that VASP's r²SCAN+rVV10 gave after the learned potential's quench.", "known_error": "It was 4% from the measured density (root mean square) in 45 oxide glasses and dense films.", "g_per_cm3": 7.34}, "thermal_conductivity": {"method": "Calculated by the harmonic theory of Allen and Feldman, in r²SCAN+rVV10 without spin, by our plane-wave PAW DFT code. That relaxed the cell's atoms again at its volume, to 0.003 eV/Å, and found its force constants by perturbation theory, at 500 eV and Γ. They were interpolated to 4×4×4 wavevectors, with the long-ranged forces of the Born charges. A mode's diffusivity sums its couplings to the others by the heat flux, and we gave that sum's delta function a Gaussian's standard deviation of 0.93 meV, which is four spacings of the lower half of the modes. The modes have Bose–Einstein statistics, and the structure is frozen at every temperature. Anharmonicity, the long free paths of sound waves, any electrons' heat and a film's interfaces are left out.", "known_error": "It usually reads low, and it failed its check on films. For about 55 bulk oxide glasses at room temperature, it gave a median 0.8 of the measured value, and 0.65 to 1.1 for eight in ten. About a quarter of those were measured as diffusivities, which we multiplied by our own heat capacities. For 19 oxide and nitride films the median was 0.8 too, but that range was 0.5 to 1.6, and it predicted the changes between one laboratory's films no better than assuming none. In–Zn and In–Ga–Zn oxides read 0.45 to 0.75, and no oxide of Hf or Zr could be checked. Other temperatures are nearly unchecked, and the cold values can be much lower still, as Si₃N₄'s was at 100 K.", "at_300_k_w_per_m_k": 0.749, "along_x_y_and_z_at_300_k_w_per_m_k": [0.771, 0.742, 0.735], "by_temperature_w_per_m_k": {"100 K": 0.421, "150 K": 0.557, "200 K": 0.648, "250 K": 0.709, "300 K": 0.749, "400 K": 0.797, "500 K": 0.822, "600 K": 0.837}}, "dielectric_response": {"method": "Perturbation theory in r²SCAN+rVV10 by our DFT code, on a shifted 2×2×2 mesh, with the ions' part from the harmonic modes at Γ. One soft mode can dominate that part in a cell.", "known_error": "These weren't themselves checked against measurements. In 356 oxide cells both constants were a median 2% above those of a method in VASP, whose static constant erred by about 25% against measured oxides. That one was 1.6 to 1.8 times too high for five of nine films with much La or Zr, and only 0.4 to 0.6 of the four highest measured constants, those of Nb₂O₅, SrTa₂O₆, LaLuO₃ and a bismuth borate.", "electronic_dielectric_constant": 4.25, "static_dielectric_constant": 24.5, "mean_born_charges_e": {"Hf": 4.86, "La": 4.14, "O": -2.61}}, "notes_on_the_results": {"remarks": ["2 of the 6 melts showed Bragg peaks at first, and ended amorphous only when cooled again, faster."]}, "run_times": ["r²SCAN+rVV10 relaxation, perturbation theory with a field and Allen–Feldman sums in our DFT code (97 atoms): 911 s on 16 vCPUs (AMD EPYC)."]}